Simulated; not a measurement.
{"title": "H• breaking the C–Si back bond of (*Si)₂CH₂, from the C side, on 4H-SiC(000-1), with one H on each top C atom (after 1 H₂)", "sort": "a radical's attack on a back bond", "process": "chemical etching, by neutral molecules or atoms in a vacuum, with no ions, light or solvent", "equation": "(*Si)₂CH₂ + H(g) → (*Si)CH₃ + *Si•", "notation": "A star marks an atom that is bound to the rest of the solid, a dot a dangling bond, and (g) one molecule or atom in the gas.", "surface": "4H-SiC(000-1), with one H on each top C atom. The surface had already been through (*Si)₃CH + H₂(g) → (*Si)₂CH₂ + *SiH. Each earlier step gave the lowest such product that a search found, whatever its barrier.", "molecules": ["H, hydrogen atom"], "series": [{"series": "A radical breaks one of a surface atom's bonds (the etchant: H; the atom's end groups: H₂; the atom's bonds to the solid: 2; the atom that the radical attacks: the reacting one; the earlier steps: 1 × H₂; the kind of bond: one to the solid)", "what_changes": "the surface and its site, and where an atom has unlike bonds the one that breaks", "here": "4H-SiC(000-1), with one H on each top C atom; site 1; (*Si)₂CH₂; bond to *Si (a back bond)"}, {"series": "A radical breaks one of a surface atom's bonds (the etchant: H; the surface: 4H-SiC(000-1), with one H on each top C atom; the site: 1; the atom's end groups at first: H; the atom that the radical attacks: the reacting one; the kind of bond: one to the solid; the earlier steps' gas: H₂)", "what_changes": "the number of earlier steps on that atom", "here": "1, (*Si)₂CH₂, bond to *Si (a back bond)"}], "method": {"slab": "The slab was cut from the bulk crystal, with 4 bilayers and an H-capped back. The lowest bilayer and its H are held. For this record DFT relaxed all but the 36 held atoms of the slab's 122 (Si₄₈C₄₈H₂₆), in a periodic cell of 10.65 by 10.65 Å at 120° (0.98 nm²) that is 27.5 Å high. The cell's sides and the held atoms' places were set beforehand, with our DFT code, another plane-wave PAW code.", "dft": "Plane-wave PAW DFT in VASP 6.6.1, with a cutoff of 500 eV, the Γ point alone, Gaussian smearing of 0.01 eV and a dipole correction. Each gas is one molecule in a box, at the same cutoff. The PAW datasets are VASP's C_GW_new, H_GW and Si, whose projectors are applied in real space on slabs. Structures were converged on r²SCAN+rVV10's own forces, to 0.03 eV/Å unless a doubt says otherwise, by our optimiser, in which a learned potential only chooses the next point. Each energy is then a single point from a fresh start, with its total moment held at a whole number. Where a closed shell on a slab had orbitals that polarise easily, or a narrow gap, a start with opposed moments was tried too, and a triplet if that won, if the gap was narrow or, in r²SCAN+rVV10, if one atom had filled and empty levels close together. A molecule with a small gap was tried at other total moments. Other methods began from r²SCAN+rVV10's moments, and on a slab kept an open shell's total. The lowest state is given, and that search can miss a lower one. The values in HSE06-D3(BJ), rev-vdW-DF2 and RPBE are such single points on r²SCAN+rVV10's structures, and not those methods' own minima or saddles. RPBE has no dispersion term, so can put a state that dispersion binds, as it does a large adsorbed molecule, far too high. Short launches in RPBE start each run, seed its spins, and print the charges of r²SCAN+rVV10's orbitals, which they then hold still. Their energies and forces, of which VASP can warn, aren't used. HSE06's exact exchange is on VASP's coarser grid (PRECFOCK = Fast), which by an estimate puts about 1% of such cases off by 0.02 to 0.05 eV, or over 10% of a small value.", "search": "Paths were searched with the potential PET-MAD (PET-MAD-S 1.6, learned from r²SCAN without spin), with D3(BJ) added. From 2 choices of reacting atoms it relaxed 80 poses with the bonds half made, tried to climb from 2 of them to saddles, and drove the bonds from 26 other starts, and found 0 paths. The lowest paths, if any, were then tried in DFT. Each saddle has a negative curvature in DFT, and was followed down on both sides. A lower path, or another reaction altogether, may exist. Any barrier between the gas and the path's start wasn't searched for in DFT. Beside those counts, a second search from 22 new starts, with another learned potential, offered DFT no further path. Paths that begin after some other reaction were refused. The lowest product was also sought by a second search, from new starts. Products with no other broken bond were also sought from every side of the bond. The searches for paths gave DFT none of this step. In a further try DFT led the etchant to the bond along 5 open lines, which PET-MAD had helped to choose. On a line, one of the etchant's atoms was held near points 0.2 Å apart while the rest relaxed roughly, and was then let go. Saddles were sought freely from the humps of any line that ended as asked. Of 5 starts, 5 gave the step's new bonds with no other change, and none took the etchant to another atom or bond. The path that is given came from that try.", "zero_point_terms": "They are harmonic, from the vibrations of 11 atoms at and around the reacting bonds, with all the others held. DFT's are from central differences of 0.03 Å, which soften the turning of an X–H, so that a free H₂'s or HF's reads up to about 200i cm⁻¹. "}, "known_errors": ["For five abstractions of H from silanes and germane by H or Br atoms in the gas, whose measured activation energies are 0.03 to 0.22 eV, r²SCAN+rVV10 and HSE06-D3(BJ) gave no barrier, and CCSD(T) on r²SCAN+rVV10's paths was 67% too low, so all missed our mark. The highest step of one atom's removal didn't predict the measured activation energies of eight whole etches of Si and SiO₂, and missed our mark. Three of those, all by halogens or their atoms, had a stage for which no path to a stable product was found, and the other five were off by 0.8 eV on average (about 80%). These checks, and any counts of repeated searches, are from calculations in our DFT code, another code. The quickest 26 of 28 steps that were searched afresh in both codes had the same sort of outcome, though in one a search found only a part of the path. Their r²SCAN+rVV10 barriers and other energies differed by a mean 0.018 eV (under 2%), and by at most 0.05 eV but for two reaction energies (0.13 and 0.28 eV), whose searches probably found different products. The other 2 weren't compared.", "In a random 44 steps with a whole barrier, a harder search from another seed moved that by a mean 0.04 eV (3%), and lowered no highest saddle by over 0.05 eV, but in two it found only a barrier 0.3 or 0.5 eV (5 or 48%) higher. Of eight with a partial or stray path, it lowered one by 1.05 eV (75% of those barriers' mean). Of 11 with no barrier, it gave a saddle in one. ", "Energies are electronic ones, extrapolated to no smearing, with no zero-point, thermal or entropy terms and no spin–orbit coupling. They hold for this slab and coverage, and the slab's size wasn't varied for this case.", "A surface that earlier steps prepared may not be in its lowest form. ", "An earlier step can leave the site far uphill, by up to 4 eV on diamond and SiC and about 1 eV on H-ended (110) faces of Si and Ge. The next step can relieve that strain, which may then be half or more of its reaction energy.", "A radical's barrier depends on the side from which it comes, and even a harder search can miss the best side. "], "doubts": ["Semilocal DFT spreads an unpaired electron too widely, which usually lowers a radical's barriers, and can remove them."], "reacting_bonds": {"mechanism_searched": "The radical binds to the reacting C atom, and the bond parts. An attack on the bond's other atom is another step.", "site_and_mechanism": "directly", "bonds_to_form": ["C85–H123"], "bonds_to_break": ["C85–Si83"]}, "outcome": "One saddle was found on the path. A free etchant may well be drawn to another atom first.", "values": [{"quantity": "barrier", "definition": "The energy of the saddle less that of the path's start.", "eV": {"r²SCAN+rVV10": 0.32, "HSE06-D3(BJ)": 0.41, "rev-vdW-DF2": 0.21, "RPBE": 0.27}, "agreement": "The slab's 3 methods with dispersion span 0.20 eV, or 62% of r²SCAN+rVV10's value.", "zero_point_term_to_add_eV": {"r²SCAN+rVV10": 0.04}}, {"quantity": "saddle's energy from the gas", "definition": "The energy of the saddle less that of the reactants apart. It's negative where the saddle lies below the gas's level.", "eV": {"r²SCAN+rVV10": 0.23, "HSE06-D3(BJ)": 0.38, "rev-vdW-DF2": 0.11, "RPBE": 0.34}, "agreement": "The slab's 3 methods with dispersion agree on the sign, and span 0.27 eV, or 117% of r²SCAN+rVV10's value. RPBE, without dispersion, has the same sign as r²SCAN+rVV10.", "zero_point_term_to_add_eV": {"r²SCAN+rVV10": 0.06}}, {"quantity": "reverse barrier", "definition": "The energy of the saddle less that of the path's end.", "eV": {"r²SCAN+rVV10": 1.9, "HSE06-D3(BJ)": 1.88, "rev-vdW-DF2": 1.87, "RPBE": 2.02}, "agreement": "The slab's 3 methods with dispersion span 0.03 eV, or 2% of r²SCAN+rVV10's value.", "zero_point_term_to_add_eV": {"r²SCAN+rVV10": -0.18}}, {"quantity": "largest rise", "definition": "Each method's own largest rise from one state to a later one, between the reactants and the products, among the states that it calculated. In r²SCAN+rVV10 it's from the path's start to the saddle.", "eV": {"r²SCAN+rVV10": 0.32, "HSE06-D3(BJ)": 0.41, "rev-vdW-DF2": 0.21, "RPBE": 0.34}, "agreement": "The slab's 3 methods with dispersion span 0.20 eV, or 62% of r²SCAN+rVV10's value.", "zero_point_term_to_add_eV": {"r²SCAN+rVV10": 0.04}}, {"quantity": "adsorption energy", "definition": "The energy of the path's start less that of the reactants apart. It's negative where the gas binds, before it reacts. Only places near the reacting sites were searched.", "eV": {"r²SCAN+rVV10": -0.09, "HSE06-D3(BJ)": -0.03, "rev-vdW-DF2": -0.1, "RPBE": 0.07}, "agreement": "The slab's 3 methods with dispersion agree on the sign, and span 0.07 eV. RPBE, without dispersion, has the opposite sign to r²SCAN+rVV10.", "zero_point_term_to_add_eV": {"r²SCAN+rVV10": 0.02}}, {"quantity": "reaction energy", "definition": "The energy of the path's end less that of the reactants apart. It's negative where the step releases energy. The product is the minimum in which this path ends, and may not be the lowest.", "eV": {"r²SCAN+rVV10": -1.67, "HSE06-D3(BJ)": -1.5, "rev-vdW-DF2": -1.77, "RPBE": -1.68}, "agreement": "The slab's 3 methods with dispersion agree on the sign, and span 0.27 eV, or 16% of r²SCAN+rVV10's value. RPBE, without dispersion, has the same sign as r²SCAN+rVV10.", "zero_point_term_to_add_eV": {"r²SCAN+rVV10": 0.24}}], "rate_constants": {"about": "log₁₀ of rates in s⁻¹ over one saddle at one site, by harmonic transition-state theory. Each takes its method's energies, and r²SCAN+rVV10's quantum vibrations of the atoms that the zero-point terms cover, with those under 50 cm⁻¹ raised to that. The spread is that of the methods with dispersion. It isn't the whole error, since tunnelling, other paths, anharmonic motion and the other atoms' entropy are left out. None is given where a barrier is too low for the theory, or from a molecule that the method binds by under 3kT. They haven't been checked against measurements, and aren't rates of growth or etching.", "tables": [{"of": "From the gas over the saddle. It's for a free site and an ideal gas at 1 Torr, and holds while adsorbed molecules mostly desorb again. None is given where they would mostly fill the site.", "rates": [{"celsius": 25, "log10_per_second": {"r²SCAN+rVV10": 0.6, "HSE06-D3(BJ)": -2.1, "rev-vdW-DF2": 2.6, "RPBE": -1.3}, "spread_in_decades": 4.7}, {"celsius": 250, "log10_per_second": {"r²SCAN+rVV10": 2.5, "HSE06-D3(BJ)": 1.0, "rev-vdW-DF2": 3.7, "RPBE": 1.4}, "spread_in_decades": 2.7}, {"celsius": 600, "log10_per_second": {"r²SCAN+rVV10": 3.6, "HSE06-D3(BJ)": 2.7, "rev-vdW-DF2": 4.3, "RPBE": 2.9}, "spread_in_decades": 1.6}]}, {"of": "Backwards from the path's end over the saddle.", "rates": [{"celsius": 25, "log10_per_second": {"r²SCAN+rVV10": -16.6, "HSE06-D3(BJ)": -16.3, "rev-vdW-DF2": -16.1, "RPBE": -18.6}, "spread_in_decades": 0.5}, {"celsius": 250, "log10_per_second": {"r²SCAN+rVV10": -4.0, "HSE06-D3(BJ)": -3.8, "rev-vdW-DF2": -3.7, "RPBE": -5.1}, "spread_in_decades": 0.3}, {"celsius": 600, "log10_per_second": {"r²SCAN+rVV10": 2.8, "HSE06-D3(BJ)": 2.9, "rev-vdW-DF2": 2.9, "RPBE": 2.1}, "spread_in_decades": 0.1}]}]}, "notes": ["A separate search over sites and conformers found no product of this equation alone that lies more than 0.05 eV below this path's."], "states": {"about": "All of these are r²SCAN+rVV10's, unless a key names another method. An atom's number is its place in the cell, and a bonded neighbour is any atom within about 1.3 times the sum of the covalent radii, which at a saddle can be a mere contact. Energies count from the surface before the step, with any arriving gas far away. An imaginary wavenumber is from DFT's curvature along a direction that the optimiser's model gave, so its size is roughly a lower limit. Stiff vibrations are the harmonic ones above 1300 cm⁻¹, of the atoms around the reacting bonds alone. An atom's moment is that within its Voronoi cell. A slab's gap and edges are those of the whole thin slab at its k-points, surface states and underside included, so they aren't the material's own. The dipole is the whole cell's, and is positive where its positive end is on top. Bader's charges are from VASP's smooth valence density, in basins that critic2 found, and in tests lay up to 0.23 e from those of our DFT code (about 6% of Si's, and 10% of H's). ", "in_order": [{"state": "the surface before the step", "is": "a minimum", "lengths_Å": {"C85–Si83": 1.92}, "stiff_vibrations_per_cm": [1446, 2982, 2984, 3001, 3076], "bonded_neighbours_Å": {"Si83": "C95 1.86, C86 1.87, C85 1.92, C71 1.96", "C85": "H121 1.09, H109 1.10, Si83 1.92, Si82 1.92"}, "bader_charges_e": {"Si83": 2.72, "C85": -1.21}, "gap_eV": {"r²SCAN+rVV10": 2.9, "HSE06-D3(BJ)": 3.49}, "band_edges_from_the_vacuum_eV": {"r²SCAN+rVV10": {"highest_filled": -4.17, "lowest_empty": -1.27}, "HSE06-D3(BJ)": {"highest_filled": -4.55, "lowest_empty": -1.06}}, "dipole_e_Å": 1.09}, {"state": "the arriving gas", "is": "an atom of H", "bonded_neighbours_Å": {"H123": "none"}, "bader_charges_e": {"H123": 0.0}, "moments_muB": {"molecule": 1.0, "H123": 1.0}}, {"state": "the path's start", "is": "a minimum", "energy_eV": -0.09, "lengths_Å": {"C85–H123": 2.84, "C85–Si83": 1.93}, "stiff_vibrations_per_cm": [1436, 2956, 2987, 2997, 3075], "bonded_neighbours_Å": {"Si83": "C95 1.87, C86 1.88, C85 1.93, C71 1.97", "C85": "H121 1.09, H109 1.10, Si82 1.92, Si83 1.93", "H123": "none"}, "bader_charges_e": {"Si83": 2.72, "C85": -1.25, "H123": -0.02}, "moments_muB": {"cell": 1.0, "H123": 0.91}, "gap_eV": {"r²SCAN+rVV10": 1.29, "HSE06-D3(BJ)": 2.8}, "dipole_e_Å": 1.04}, {"state": "the saddle", "is": "a saddle", "energy_eV": 0.23, "lengths_Å": {"C85–H123": 1.64, "C85–Si83": 2.13}, "angles_deg": {"Si83–C85–H123": 174}, "imaginary_wavenumber_per_cm": 869, "stiff_vibrations_per_cm": [1373, 2991, 2998, 3039, 3132], "bonded_neighbours_Å": {"Si83": "C95 1.87, C86 1.88, C71 1.94, C85 2.13", "C85": "H121 1.09, H109 1.09, Si82 1.92, Si83 2.13", "H123": "none"}, "bader_charges_e": {"Si83": 2.51, "C85": -1.1, "H123": -0.11}, "moments_muB": {"cell": 1.0, "H123": 0.55, "Si83": 0.15}, "gap_eV": {"r²SCAN+rVV10": 1.74, "HSE06-D3(BJ)": 2.16}, "dipole_e_Å": 0.91}, {"state": "the path's end", "is": "a minimum", "energy_eV": -1.67, "lengths_Å": {"C85–H123": 1.1, "C85–Si83": 3.19}, "stiff_vibrations_per_cm": [1437, 1445, 2988, 2995, 3012, 3074, 3114], "bonded_neighbours_Å": {"Si83": "C71 1.86, C95 1.87, C86 1.88", "C85": "H121 1.09, H109 1.09, H123 1.10, Si82 1.95", "H123": "C85 1.10"}, "bader_charges_e": {"Si83": 2.17, "C85": -0.51, "H123": -0.08}, "moments_muB": {"cell": 1.0, "Si83": 0.33, "H122": 0.15}, "gap_eV": {"r²SCAN+rVV10": 1.19, "HSE06-D3(BJ)": 1.62}, "dipole_e_Å": 1.04}]}, "structures": {"about": "Positions in Å of the reacting groups and the atoms that hold them, with the vacuum along +z. The minima and saddles are r²SCAN+rVV10's. The slab is periodic in its plane, so two bonded atoms may be printed a cell apart.", "the path's start": "C71 -3.55 6.12 13.26; Si82 -3.67 3.08 15.22; Si83 -3.66 6.13 15.22; C85 -3.34 4.59 16.34; C86 -2.69 7.67 15.68; C95 -5.47 6.20 15.64; H109 -4.10 4.57 17.14; H121 -2.36 4.60 16.82; H123 -4.00 2.89 18.52", "the saddle": "C71 -3.56 6.13 13.22; Si82 -3.66 3.06 15.26; Si83 -3.65 6.12 15.16; C85 -3.34 4.50 16.50; C86 -2.69 7.65 15.67; C95 -5.46 6.19 15.63; H109 -4.17 4.74 17.17; H121 -2.37 4.80 16.89; H123 -3.25 3.29 17.60", "the path's end": "C71 -3.57 6.16 13.12; Si82 -3.62 3.05 15.37; Si83 -3.65 6.15 14.98; C85 -3.14 3.82 17.09; C86 -2.68 7.63 15.63; C95 -5.40 6.14 15.64; H109 -3.61 4.79 17.30; H121 -2.07 3.90 17.28; H123 -3.55 3.10 17.82"}, "notes_on_the_results": {"doubts": ["It ends on a hexagonally stacked bilayer, which is one of this polytype's two sorts of terrace."]}, "run_times": ["search for the lowest product with the learned potential PET-MAD and D3(BJ), 3 runs (122 to 123 atoms): 324 to 449 s each on 16 vCPUs (AMD EPYC).", "r²SCAN+rVV10 relaxation in VASP, with the learned potential PET-MAD choosing the steps, 12 runs (120 to 123 atoms): 187 to 1,630 s each on 32 vCPUs (AMD EPYC, Intel Xeon).", "r²SCAN+rVV10 single point in VASP, after a rough start in RPBE, 15 runs (120 to 123 atoms): 179 to 688 s each on 32 vCPUs (AMD EPYC, Intel Xeon).", "r²SCAN+rVV10 relaxation of a molecule in VASP, with the learned potential PET-MAD choosing the steps, 2 runs (1 to 2 atoms): 75 to 103 s each on 8 vCPUs (AMD EPYC).", "r²SCAN+rVV10 single point of a molecule in VASP, after a rough start in RPBE, 2 runs (1 to 2 atoms): 89 to 146 s each on 8 vCPUs (AMD EPYC).", "relaxations with the learned potential PET-MAD and D3(BJ) (122 atoms): 273 s on 8 vCPUs (AMD EPYC).", "search for the step's paths with the learned potential PET-MAD and D3(BJ), 2 runs (123 atoms): 1,256 to 1,818 s each on 16 vCPUs (AMD EPYC, Intel Xeon).", "starts for a second search with the learned potential PET-MAD and D3(BJ), 2 runs (123 atoms): 148 to 271 s each on 8 vCPUs (AMD EPYC, Intel Xeon).", "searches for saddles and their ends with a learned potential, and not DFT, 2 runs (123 atoms): 13 to 62 s each on one shared H100.", "rev-vdW-DF2 single point of a molecule in VASP, after a rough start in RPBE (1 atoms): 72 s on 8 vCPUs (AMD EPYC).", "RPBE single point of a molecule in VASP, after a rough start in RPBE (1 atoms): 32 s on 8 vCPUs (Intel Xeon).", "HSE06-D3(BJ) single point of a molecule in VASP, after a rough start in RPBE (1 atoms): 55 s on 8 vCPUs (AMD EPYC).", "rev-vdW-DF2 single point in VASP, after a rough start in RPBE, 7 runs (122 to 123 atoms): 139 to 481 s each on 16 vCPUs (AMD EPYC, Intel Xeon).", "RPBE single point in VASP, after a rough start in RPBE, 7 runs (122 to 123 atoms): 145 to 608 s each on 16 vCPUs (AMD EPYC, Intel Xeon).", "HSE06-D3(BJ) single point in VASP, after a rough start in RPBE, 7 runs (122 to 123 atoms): 349 to 921 s each on 32 vCPUs (AMD EPYC, Intel Xeon).", "r²SCAN+rVV10 force constants by finite differences in VASP, 8 runs (122 to 123 atoms): 1,297 to 7,210 s each on 32 vCPUs (AMD EPYC, Intel Xeon).", "r²SCAN+rVV10 force constants by finite differences in VASP (1 atoms): 307 s on 8 vCPUs (AMD EPYC).", "search for open lines to the bond with the learned potential PET-MAD and D3(BJ) (123 atoms): 472 s on 16 vCPUs (AMD EPYC).", "r²SCAN+rVV10 search for a direct attack in VASP, with the learned potential PET-MAD choosing the steps, 5 runs (123 atoms): 4,903 to 8,363 s each on 32 vCPUs (AMD EPYC, Intel Xeon).", "first guesses at the step's saddles with the learned potential PET-MAD and D3(BJ) (123 atoms): 239 s on 16 vCPUs (AMD EPYC).", "relaxations with a learned potential, and not DFT (123 atoms): 24 s on one shared H100.", "checks of the proposed structures with the learned potential PET-MAD and D3(BJ) (123 atoms): 21 s on 8 vCPUs (AMD EPYC).", "search for an intact product with the learned potential PET-MAD and D3(BJ) (123 atoms): 293 s on 16 vCPUs (Intel Xeon)."]}